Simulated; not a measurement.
{"formula": "CoRhPd2As2", "space_group": "P-4m2", "property": "relaxed structure and formation energy", "method": {"name": "r²SCAN", "program": "dft", "known_error": "On compounds other than oxides and halides in our tests, it missed measured formation enthalpies by 0.06 eV per atom and volumes by 1.6% on average. Its competing phases and elements may have used one too. Put on one zero, their energies agreed within 0.13 meV per atom in nine of ten, but about one magnetic run in fifty ended in another state."}, "notes": ["A learned potential took the relaxation's first steps, and DFT finished it. No distortion of lower symmetry was looked for, except any that an order of spins or orbitals brings, so the crystal may be unstable against one.", "The hull is built from a list of measured and predicted phases of these elements, in the same method. Most of those were relaxed by a learned potential and then loosely by DFT, which in a few left the potential's cell as it was.", "In our tests the cohesive energies of 22 transition metals missed by 0.4 eV per atom on average, and a compound carries its elements' errors in proportion.", "The states at the Fermi level are averaged over about 0.1 eV.", "Our list of phases has no other structure of this formula, so none was compared.", "r²SCAN puts the magnetic metals Cr, Fe and Co too low in energy beside many of their compounds, so one that has been made can seem unstable, most of all where that element is among its competing phases. In our tests, the formation energies of CoSb, Co₂P, Zr₂Co, HfCo₂, FeGe, FeSi and Cr₃Si lay about 0.1 to 0.2 eV per atom above measured ones, but those of Pt's alloys with Cr or Fe (CrPt₃, FePt, FePt₃ and Fe₃Pt) lay about as far below."], "structure": {"cell": {"a": 3.779, "c": 6.153}, "sites": [["Co", "1a", 0, 0, 0], ["Rh", "1b", 0.5, 0.5, 0], ["Pd", "2g", 0, 0.5, 0.3686], ["As", "2g", 0, 0.5, 0.7624]], "relaxed_in": "r²SCAN", "before_relaxation": {"source": "a calculated one from the Open Quantum Materials Database", "space_group": "P-4m2", "cell": {"a": 3.807, "c": 6.218}, "sites": [["Co", "1a", 0, 0, 0], ["Rh", "1b", 0.5, 0.5, 0], ["Pd", "2g", 0, 0.5, 0.3674], ["As", "2g", 0, 0.5, 0.7607]]}}, "values": {"formation_energy_eV_per_atom": -0.362, "energy_above_hull_meV_per_atom": 25, "cohesive_energy_eV_per_atom": 4.38, "band_gap_eV": 0.0, "states_at_fermi_level_per_eV_per_atom": 0.16, "unenhanced_sommerfeld_coefficient_mJ_per_K2_per_mol_of_atoms": 0.38, "density_g_per_cm3": 9.92, "volume_Å3_per_atom": 14.64, "magnetic_order": "none", "dimensions_of_bonding": 3, "is_polar": false, "nearest_neighbours_Å": {"Co–As": 2.39, "Rh–As": 2.39, "Pd–As": 2.42}, "neighbours": {"Co": "4 As at 2.39 Å, 4 Rh at 2.67 Å and 4 Pd at 2.95 Å [CoAs₄ tetrahedron, angles 105 to 112°]", "Rh": "4 As at 2.39 Å, 4 Co at 2.67 Å and 4 Pd at 2.95 Å [RhAs₄ tetrahedron, angles 105 to 112°]", "Pd": "5 As (1 at 2.42 and 4 at 2.79 Å), 2 Co at 2.95 Å, 2 Rh at 2.95 Å and 4 Pd at 3.12 Å", "As": "2 Co at 2.39 Å, 2 Rh at 2.39 Å and 5 Pd (1 at 2.42 and 4 at 2.79 Å)"}, "shortest_distances_of_other_pairs_Å": {"Co–Co": 3.78, "Rh–Rh": 3.78}, "lowest_mixture_of_other_formulas": [{"formula": "Pd5As2", "space_group": "P6_3", "share_of_atoms": 0.333, "formation_energy_eV_per_atom": -0.376, "structure_is_by_analogy": true}, {"formula": "RhPdAs", "space_group": "P4/nmm", "share_of_atoms": 0.286, "formation_energy_eV_per_atom": -0.492, "structure_is_from": "OQMD"}, {"formula": "RhAs2", "space_group": "P2_1/c", "share_of_atoms": 0.214, "formation_energy_eV_per_atom": -0.568, "structure_is_from": "the Materials Project"}, {"formula": "Co", "share_of_atoms": 0.167}], "energy_above_that_mixture_meV_per_atom": 25}, "notes_on_the_results": {"notes": ["Through its 4 As, Co shares edges with 4 Rh and 4 Pd, and corners with 4 Co (Co–As–Co 105°) and 12 Pd. Through its 4 As, Rh shares edges with 4 Co and 4 Pd, and corners with 4 Rh (Rh–As–Rh 105°) and 12 Pd. Through its 5 As, Pd shares edges with 2 Co, 2 Rh and 8 Pd, and corners with 6 Co, 6 Rh and 4 Pd (Pd–As–Pd 146°).", "The formation energy is relative to ferromagnetic fcc Co (lower in r²SCAN than its usual form), fcc Rh, fcc Pd (ferromagnetic in r²SCAN, unlike the real metal; the moments lower that metal by about 10 meV per Pd atom) and black As (not its usual form).", "No lower state came from starting with parallel or opposed spins.", "Its electrons could fill whole bands, but these overlap the next by at least 1.16 eV."]}, "run_times": {"relaxation_and_ground_state": ["The learned potential PET-OMat, first guess at the structure, which DFT may not use (6 atoms): 13 s on 4 vCPUs (AMD EPYC).", "r²SCAN single point, 13 runs: from 8 s (6 atoms, 400 k-points, light settings) to 58 s (12 atoms, 192 k-points, spin-polarised, light settings) on 4 vCPUs, summing to 5.5 min.", "r²SCAN single point (12 atoms, 250 k-points, spin-polarised, light settings): 30 s on 16 vCPUs (AMD EPYC).", "r²SCAN relaxation (6 atoms, 392 k-points, 6 steps): 19 s on 4 vCPUs (AMD EPYC).", "r²SCAN single point with band energies (6 atoms, 512 k-points, bands at 233 k-points): 49 s on 4 vCPUs (AMD EPYC).", "Together these used 35 vCPU-minutes."]}}